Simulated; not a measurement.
{"material": "amorphous Ti₀.₆Hf₀.₄O₁.₇₁N₀.₁₉ on Si", "family": "amorphous insulators on silicon, germanium and other cubic channels", "design": {"channel": "Si", "host": "Ti", "guest": "Hf", "share": 0.4, "nitrogen": 0.1}, "what": "one cell of amorphous Ti₀.₆Hf₀.₄O₁.₇₁N₀.₁₉", "formula": "Hf14Ti21N6O61", "method": "Quenched from the melt with the learned potential PET-MAD, which also gave the vibrations, and relaxed with its cell in r²SCAN (our DFT code). The gap with vibrations is from one snapshot, so its difference from the gap at rest is noisy. A gap is at Γ. It passes over one filled level for every 20 anions, and up to as many empty ones that are spread over fewer than ten atoms. The optical permittivity is from r²SCAN in VASP.", "check_against_measurements": {"summary": "This method failed its check, against internal photoemission from one group on 12 channels and photoemission from seven groups on silicon. Between channels, a change in the insulator's conduction edge over the channel's valence edge was 0.68 eV off (root mean square), where 0.5 was allowed and predicting no change gives 0.70. A change of insulator was 0.69 eV off for electrons, against 0.64, and 0.87 for holes, against 0.92. Without silica, both were about twice as far off as predicting no change. Against internal photoemission, the conduction edges of insulators other than silica lay 0.5 eV too low on silicon, on average, and 0.5 eV too high on germanium. Barriers for holes were 0.7 eV too high on average, and Al₂O₃'s and HfO₂'s on silicon 0.9 to 2.3 eV too high. Nine of the alloy channels weren't compared, SiGe among them. The channel's gap, which the barrier for electrons subtracts, is unchecked, as are the density, the permittivity and the bonds.", "properties": {}}, "caveats": ["By our own rule, a cell is partly crystallised if its cations' strongest Bragg peak is over half a perfect crystal's. Glassy ones have 0.15 to 0.4 of it, and some lie between.", "The hybrid's gaps of these glasses can miss those of real films by about 2 eV either way. Silica's is 9.9 eV against a measured 8.9 (Afanas'ev and Stesmans, 2000)."], "quench_ps": 13.8, "partly_crystallised": false, "density_g_cm3": 5.785, "optical_permittivity_zz": 4.917, "gap_ev": {"r2scan": 3.083, "hse06": 4.16, "dielectric_dependent_pbe0": 4.502, "dielectric_dependent_pbe0_with_vibrations": 4.406}, "cations": {"Hf": {"anions_around": 6.357, "median_bond_angstrom": 2.1}, "Ti": {"anions_around": 5.143, "median_bond_angstrom": 1.91}}, "largest_force_left_ev_angstrom": 0.025, "structure_from_learned_potential": {"lattice_angstrom": [[10.971, 0.0, 0.0], [0.0, 10.971, 0.0], [0.0, 0.0, 10.971]], "sites_fractional": [["O", 0.8884, 0.0894, 0.2029], ["Hf", 0.5213, 0.1415, 0.7135], ["Ti", 0.7547, 0.6373, 0.4536], ["O", 0.9567, 0.0167, 0.4434], ["Hf", 0.7156, 0.9742, 0.1511], ["O", 0.6397, 0.7624, 0.5588], ["O", 0.7487, 0.4007, 0.9553], ["Hf", 0.8024, 0.2879, 0.1008], ["O", 0.1412, 0.1336, 0.108], ["O", 0.8681, 0.5602, 0.722], ["Ti", 0.3694, 0.9506, 0.5535], ["O", 0.0499, 0.5057, 0.8999], ["O", 0.7631, 0.9745, 0.6066], ["O", 0.1034, 0.2095, 0.3766], ["Ti", 0.8726, 0.388, 0.5874], ["Ti", 0.9925, 0.2084, 0.8136], ["O", 0.2485, 0.3362, 0.8306], ["N", 0.5209, 0.0207, 0.5656], ["Ti", 0.9533, 0.4618, 0.304], ["O", 0.2742, 0.9973, 0.6876], ["O", 0.8901, 0.7472, 0.5214], ["Ti", 0.5403, 0.7021, 0.6858], ["O", 0.2857, 0.4661, 0.6539], ["O", 0.477, 0.5822, 0.5768], ["N", 0.3861, 0.1839, 0.2985], ["O", 0.0943, 0.8361, 0.6106], ["O", 0.6778, 0.1497, 0.083], ["O", 0.0042, 0.7024, 0.1002], ["O", 0.8375, 0.8217, 0.7932], ["O", 0.0996, 0.2387, 0.6728], ["Ti", 0.3724, 0.3441, 0.952], ["Ti", 0.4735, 0.8315, 0.9473], ["Ti", 0.6535, 0.9273, 0.4956], ["N", 0.8517, 0.6029, 0.3149], ["O", 0.8406, 0.9816, 0.9825], ["O", 0.5431, 0.0376, 0.2263], ["O", 0.8945, 0.3408, 0.7539], ["Ti", 0.3864, 0.0089, 0.2935], ["O", 0.7136, 0.9345, 0.3424], ["Ti", 0.2391, 0.1829, 0.7314], ["O", 0.1446, 0.115, 0.8687], ["O", 0.485, 0.6684, 0.9977], ["O", 0.6765, 0.5662, 0.1282], ["O", 0.0828, 0.8249, 0.3322], ["O", 0.5201, 0.3991, 0.413], ["Ti", 0.2106, 0.5157, 0.8011], ["Hf", 0.917, 0.8152, 0.9671], ["O", 0.7983, 0.8035, 0.1266], ["O", 0.921, 0.0764, 0.7592], ["Ti", 0.5259, 0.1998, 0.178], ["Hf", 0.4247, 0.6852, 0.427], ["O", 0.2742, 0.027, 0.4314], ["Ti", 0.9881, 0.0863, 0.0646], ["Ti", 0.8838, 0.4883, 0.8703], ["N", 0.2361, 0.6805, 0.1201], ["Hf", 0.1735, 0.5101, 0.5122], ["O", 0.4002, 0.2014, 0.0587], ["O", 0.3495, 0.2138, 0.5939], ["Ti", 0.2709, 0.2107, 0.4188], ["Ti", 0.8269, 0.636, 0.1462], ["O", 0.6104, 0.637, 0.3673], ["N", 0.2654, 0.473, 0.0065], ["O", 0.1034, 0.5893, 0.6744], ["O", 0.6176, 0.6056, 0.7872], ["Ti", 0.9475, 0.1691, 0.3747], ["Hf", 0.1052, 0.5425, 0.0842], ["O", 0.7531, 0.4892, 0.5228], ["O", 0.2814, 0.3781, 0.4436], ["Hf", 0.1476, 0.8276, 0.1666], ["O", 0.5791, 0.9075, 0.0375], ["Ti", 0.3685, 0.5857, 0.0941], ["Hf", 0.4452, 0.3927, 0.571], ["O", 0.296, 0.9526, 0.1624], ["Hf", 0.568, 0.4832, 0.2637], ["Hf", 0.2298, 0.8224, 0.7586], ["Hf", 0.6064, 0.5204, 0.9507], ["O", 0.8674, 0.2477, 0.507], ["O", 0.5734, 0.2979, 0.6549], ["O", 0.8872, 0.3074, 0.2733], ["O", 0.2949, 0.6582, 0.8164], ["Hf", 0.2716, 0.0722, 0.9987], ["O", 0.3126, 0.9009, 0.9187], ["O", 0.4395, 0.8653, 0.391], ["Ti", 0.7853, 0.9874, 0.7722], ["O", 0.643, 0.3178, 0.2206], ["N", 0.9371, 0.2273, 0.9813], ["O", 0.4849, 0.4372, 0.0905], ["O", 0.0654, 0.7804, 0.8396], ["Hf", 0.9621, 0.7156, 0.6947], ["O", 0.5267, 0.8345, 0.7948], ["O", 0.9949, 0.4539, 0.4841], ["O", 0.1088, 0.4922, 0.2656], ["O", 0.4134, 0.5882, 0.2633], ["O", 0.8312, 0.6315, 0.9519], ["O", 0.6554, 0.0772, 0.8117], ["O", 0.0619, 0.9237, 0.0368], ["Ti", 0.0074, 0.8659, 0.4687], ["O", 0.4885, 0.4107, 0.8616], ["O", 0.9205, 0.4757, 0.122], ["O", 0.386, 0.1541, 0.8423], ["O", 0.25, 0.6495, 0.4399], ["O", 0.3685, 0.7894, 0.6135]]}, "structure_after_r2scan": {"lattice_angstrom": [[10.877, -0.202, 0.14], [-0.202, 11.128, -0.061], [0.14, -0.061, 10.83]], "sites_fractional": [["O", 0.8991, 0.0807, 0.2052], ["Hf", 0.5269, 0.1441, 0.7079], ["Ti", 0.7509, 0.6358, 0.4552], ["O", 0.9598, 0.0171, 0.4482], ["Hf", 0.7164, 0.9726, 0.1547], ["O", 0.6316, 0.7636, 0.5551], ["O", 0.7449, 0.4015, 0.9502], ["Hf", 0.8038, 0.2946, 0.0962], ["O", 0.1495, 0.1442, 0.1045], ["O", 0.8684, 0.5541, 0.7166], ["Ti", 0.3696, 0.9475, 0.5492], ["O", 0.05, 0.5047, 0.8995], ["O", 0.7662, 0.968, 0.6155], ["O", 0.1019, 0.2094, 0.374], ["Ti", 0.8577, 0.3834, 0.5859], ["Ti", 0.9933, 0.2122, 0.8086], ["O", 0.2447, 0.3278, 0.8423], ["N", 0.5233, 0.0201, 0.5604], ["Ti", 0.9493, 0.4579, 0.3046], ["O", 0.2773, 0.9925, 0.6881], ["O", 0.8873, 0.7464, 0.5241], ["Ti", 0.5349, 0.702, 0.6887], ["O", 0.2848, 0.4583, 0.6626], ["O", 0.4728, 0.5808, 0.5789], ["N", 0.3861, 0.1841, 0.2978], ["O", 0.0948, 0.8347, 0.6107], ["O", 0.688, 0.1465, 0.0916], ["O", 0.0027, 0.7041, 0.0993], ["O", 0.8417, 0.8213, 0.7917], ["O", 0.108, 0.2355, 0.669], ["Ti", 0.3733, 0.3497, 0.9557], ["Ti", 0.4706, 0.8304, 0.9492], ["Ti", 0.6598, 0.9276, 0.5021], ["N", 0.8523, 0.6006, 0.3167], ["O", 0.8334, 0.9787, 0.9755], ["O", 0.5436, 0.0374, 0.2324], ["O", 0.8962, 0.3389, 0.7497], ["Ti", 0.3825, 0.0094, 0.2934], ["O", 0.7175, 0.9355, 0.3435], ["Ti", 0.2421, 0.1789, 0.7343], ["O", 0.143, 0.1057, 0.8673], ["O", 0.4898, 0.6711, 0.998], ["O", 0.6748, 0.5699, 0.1267], ["O", 0.0849, 0.8247, 0.3345], ["O", 0.5225, 0.3971, 0.4125], ["Ti", 0.2169, 0.5175, 0.8071], ["Hf", 0.9146, 0.8169, 0.9659], ["O", 0.797, 0.8035, 0.1275], ["O", 0.9187, 0.0797, 0.7578], ["Ti", 0.5296, 0.1965, 0.1764], ["Hf", 0.4222, 0.6867, 0.4307], ["O", 0.2724, 0.0312, 0.4359], ["Ti", 0.9983, 0.0926, 0.0629], ["Ti", 0.8837, 0.4869, 0.8665], ["N", 0.2372, 0.6881, 0.1166], ["Hf", 0.1712, 0.5004, 0.5211], ["O", 0.4098, 0.2047, 0.0563], ["O", 0.3581, 0.2143, 0.5977], ["Ti", 0.2697, 0.2099, 0.421], ["Ti", 0.8275, 0.6381, 0.1494], ["O", 0.6075, 0.6358, 0.3666], ["N", 0.2647, 0.4814, 0.0025], ["O", 0.1104, 0.5933, 0.6793], ["O", 0.6194, 0.6113, 0.784], ["Ti", 0.9456, 0.1631, 0.3726], ["Hf", 0.1025, 0.547, 0.0826], ["O", 0.7457, 0.4895, 0.5221], ["O", 0.2834, 0.374, 0.4506], ["Hf", 0.1439, 0.8301, 0.1637], ["O", 0.5754, 0.9086, 0.041], ["Ti", 0.3672, 0.5921, 0.0963], ["Hf", 0.451, 0.3925, 0.5752], ["O", 0.2917, 0.9594, 0.1586], ["Hf", 0.5607, 0.4854, 0.2613], ["Hf", 0.2316, 0.8185, 0.7585], ["Hf", 0.6081, 0.5252, 0.9476], ["O", 0.858, 0.2448, 0.5034], ["O", 0.5849, 0.3, 0.6502], ["O", 0.8865, 0.3032, 0.2691], ["O", 0.3058, 0.6619, 0.8161], ["Hf", 0.2774, 0.0727, 0.9921], ["O", 0.3124, 0.901, 0.9173], ["O", 0.4209, 0.8623, 0.3843], ["Ti", 0.7828, 0.988, 0.7871], ["O", 0.6377, 0.3267, 0.206], ["N", 0.941, 0.2296, 0.9799], ["O", 0.4797, 0.445, 0.0845], ["O", 0.0664, 0.7753, 0.8432], ["Hf", 0.9617, 0.7128, 0.6952], ["O", 0.5324, 0.8371, 0.7966], ["O", 0.9897, 0.4499, 0.4866], ["O", 0.1058, 0.489, 0.2602], ["O", 0.4085, 0.5868, 0.2655], ["O", 0.832, 0.6294, 0.9483], ["O", 0.6542, 0.0821, 0.8128], ["O", 0.0579, 0.9285, 0.0387], ["Ti", 0.0065, 0.868, 0.4725], ["O", 0.4863, 0.415, 0.8531], ["O", 0.9144, 0.4773, 0.1216], ["O", 0.3889, 0.152, 0.8407], ["O", 0.2481, 0.6381, 0.4461], ["O", 0.3696, 0.7882, 0.6119]]}, "run_times": ["r²SCAN and HSE06 on the channel's crystal in our DFT code (8 atoms): 26 s on 16 vCPUs (Intel Xeon).", "melt, quench and vibrations of the glass with PET-MAD, 6 runs (102 atoms): 1,006 to 1,178 s each on 4 vCPUs (Intel Xeon).", "r²SCAN relaxation of the glass in our DFT code, 6 runs (102 atoms): 224 to 1,643 s each on 16 vCPUs (AMD EPYC, Intel Xeon).", "levels of the glass in our DFT code, once with HSE06 and twice with dielectric-dependent PBE0, 6 runs (102 atoms): 353 to 1,717 s each on 16 vCPUs (AMD EPYC).", "melt and quench of the insulator on the channel with PET-MAD, 10 runs (219 atoms): 956 to 1,592 s each on 16 vCPUs (AMD EPYC, Intel Xeon).", "r²SCAN relaxation of the stack in our DFT code, 10 runs (219 atoms): 168 to 379 s each on 16 vCPUs (AMD EPYC, Intel Xeon)."]}